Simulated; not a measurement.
{"material": "amorphous SiO₂/largely crystalline HfO₂ with an oxide layer of 75% B and 25% P", "family": "dipole layers between amorphous silica and largely crystalline hafnia", "design": {"dopant": "P", "codopant": "B", "share": 75}, "added_cations_1e14_per_cm2": {"B": 5.44, "P": 1.81}, "method": "Learned potentials made this structure. NEP89 quenched the two films, and PET-MAD relaxed them, and then, with every mass set to 25 u, melted the middle of the stack at 5000 K, held it at 3200 K for 4.5 ps, cooled it to 1400 K in 9 ps and then to 100 K, and relaxed it. r²SCAN at 500 eV (PAW, Γ point, dipole correction) then relaxed it for up to 12 steps, towards 0.12 eV/Å. Atoms tagged 0 stayed where the potentials put them, and those tagged 2 moved as one body. The undoped stacks' and crystalline oxides' values were calculated beforehand in the DFT code, with the same PAW files. A threshold shift is the vacuum step of a blank, which is the same stack with a layer of HfO₂, less this stack's. In trials with P alone, no chain of bonds joined the silica to the hafnia in 3 of 16 cells. The shift of such a cell is that of two separate faces with the oxide between them, and not of a bonded gate stack.", "check_against_measurements": "This method missed its check: for six elements, differences between mean shifts were 0.32 V off, where 0.25 was allowed and predicting no change gives 0.44. That supports a large change's direction, and not its size. The other quantities are unchecked. No measured shift was compared for B. No measured shift was compared for P.", "limits": "There is no silicon channel, gate metal or fixed charge, and the layer was put at the interface by hand. The potentials have no explicit long-range electrostatics. PET-MAD's energies favour large dipoles more than r²SCAN's do, so it probably exaggerates differences between layers. The slab's free faces can set its gap. The melt's height is fixed by an assumed volume for each oxide, which the added thickness mostly repeats.", "note": "This is one small glass. Its step scatters from glass to glass by 0.6 to 1.2 V, depending on the layer, so only the mean of many is a prediction. A state's shares are as the DFT code divides it among the atoms, and another division would give other shares.", "zero_of_the_shifts": "The blank only adds HfO₂ to HfO₂, which should shift nothing, yet its vacuum step lies 0.26 ± 0.05 V from that of the stack with no layer, for an unknown cause. So the zero of these shifts is unsure by about that much, and those from the blank were mostly more negative than the measured ones.", "threshold_shift_of_all_cells_V": {"mean": -0.31, "standard_error": 0.099, "cells": 124, "mean_from_the_stack_with_no_layer": -0.061}, "r2SCAN": {"vacuum_step_hafnia_less_silica_eV": -1.153, "slab_gap_eV": 4.349, "highest_filled_state_shares": {"Si": 0.0, "O": 0.95, "Hf": 0.05, "B": 0.0, "P": 0.0}, "lowest_empty_state_shares": {"Si": 0.0, "O": 0.42, "Hf": 0.57, "B": 0.0, "P": 0.0}, "threshold_shift_V": -0.822, "largest_force_left_eV_per_angstrom": 0.101, "dopants": {"B": {"effective_coordination_number": 2.95, "oxygen_bond_angstrom": 1.367, "share_of_its_oxygens_on_Si": 0.25, "share_of_its_oxygens_on_Hf": 0.56}, "P": {"effective_coordination_number": 3.95, "oxygen_bond_angstrom": 1.535, "share_of_its_oxygens_on_Si": 0.25, "share_of_its_oxygens_on_Hf": 0.62}}, "Si_O_Si_bridges": 44, "oxygens_on_one_Si": 8, "O_O_bonds": 0}, "structure_from_the_learned_potentials": {"cell_angstrom": [10.5, 10.5, 29.0], "elements": "Si Si O O O Si O Si Si O O Si O O Si O O O O O O Si O O Si Si Si Si O O O Si O O O O Si O Si O O O O O Si O O O Si O O Si O Si O O Si O O O Si O Si O O O O O Si O Si O O O O Hf O Hf O Hf O O Hf O Hf Hf O O Hf O O O Hf O Hf O Hf O O O Hf O Hf O Hf Hf O Hf O O O O O O O O O O O O Hf O O O O Hf Hf O O Hf O O O Hf Hf Hf O Hf O O Hf O O O O O B B P B B O O O O B B P O O O O O O O O", "tags": "0110110001000111101101101011110110011101111111001001001110100000110001002121111122221222211212122111112211122121112121212212121212222122211122111111111111111111111111", "positions_angstrom": [[5.265, 9.789, 6.184], [7.594, 5.73, 9.245], [1.758, 5.701, 13.473], [4.364, 3.748, 6.588], [8.607, 5.116, 10.357], [1.982, 5.527, 11.868], [2.082, 4.79, 7.239], [4.171, 7.804, 8.197], [0.012, 1.104, 6.911], [3.777, 9.482, 11.81], [4.382, 6.175, 7.916], [0.307, 8.926, 5.919], [2.952, 1.602, 7.394], [8.95, 0.222, 10.728], [8.907, 9.138, 11.068], [4.322, 3.508, 13.576], [7.222, 3.631, 13.546], [5.263, 8.869, 7.561], [9.802, 2.818, 10.893], [1.66, 8.359, 13.683], [6.665, 4.502, 8.709], [3.881, 7.95, 11.3], [1.79, 2.926, 9.144], [0.81, 10.486, 6.022], [1.71, 6.948, 14.503], [8.231, 9.89, 6.156], [0.736, 9.478, 12.952], [6.692, 7.194, 11.721], [2.959, 4.296, 11.546], [1.498, 0.007, 11.974], [0.596, 0.721, 8.409], [7.228, 5.163, 14.082], [0.58, 5.178, 11.171], [3.448, 6.298, 5.548], [4.139, 8.991, 5.258], [7.497, 8.612, 11.687], [2.97, 0.31, 11.386], [7.442, 2.274, 10.019], [2.056, 1.378, 8.727], [3.175, 6.611, 15.342], [9.292, 8.287, 9.743], [0.186, 4.3, 15.283], [6.685, 6.696, 10.172], [7.29, 6.185, 12.825], [10.011, 4.335, 10.306], [3.623, 1.678, 11.912], [1.498, 8.148, 5.128], [10.365, 4.466, 8.715], [8.555, 1.761, 11.07], [6.758, 9.815, 5.497], [2.825, 8.132, 7.339], [6.186, 3.195, 9.601], [8.307, 6.558, 8.008], [2.994, 7.885, 5.731], [4.152, 8.094, 9.736], [2.84, 0.464, 9.78], [4.091, 3.233, 11.998], [8.932, 0.849, 6.548], [10.027, 8.772, 12.192], [9.318, 9.075, 5.23], [3.603, 5.219, 6.809], [0.397, 2.699, 6.8], [4.455, 2.186, 7.195], [5.073, 0.924, 6.358], [5.343, 3.495, 10.976], [2.597, 6.962, 11.405], [5.297, 2.321, 8.594], [10.45, 8.149, 7.337], [1.056, 3.74, 7.909], [5.127, 7.346, 12.117], [9.045, 8.014, 8.167], [8.076, 9.159, 7.589], [2.095, 5.726, 23.812], [1.842, 7.142, 20.148], [9.091, 5.726, 23.809], [9.101, 8.561, 18.479], [5.454, 10.082, 19.888], [2.35, 3.497, 18.238], [7.183, 7.916, 18.314], [5.678, 3.56, 18.47], [9.084, 2.916, 23.868], [2.09, 0.475, 23.818], [0.342, 1.767, 23.446], [0.346, 0.514, 21.863], [8.969, 3.609, 18.398], [9.097, 9.605, 22.349], [9.096, 0.477, 23.82], [0.341, 3.24, 22.06], [3.843, 7.015, 23.444], [8.793, 3.513, 16.414], [5.28, 7.289, 19.831], [5.592, 8.165, 23.872], [7.047, 6.342, 19.752], [5.588, 0.475, 23.805], [3.569, 6.324, 19.866], [7.35, 0.508, 21.862], [2.094, 4.353, 22.341], [9.24, 4.48, 20.207], [2.12, 10.05, 20.284], [0.422, 9.719, 18.194], [4.432, 4.176, 15.413], [4.117, 2.479, 19.165], [9.088, 4.351, 22.343], [7.329, 5.762, 21.862], [0.289, 5.943, 19.684], [3.766, 0.606, 19.764], [1.813, 1.552, 18.581], [5.586, 4.355, 22.345], [2.095, 2.918, 23.869], [9.026, 7.036, 19.901], [2.093, 8.168, 23.87], [7.98, 1.648, 12.579], [8.633, 5.331, 14.87], [3.079, 6.658, 17.864], [7.347, 8.486, 22.06], [7.205, 2.197, 18.597], [5.588, 5.723, 23.823], [0.397, 1.18, 16.26], [3.831, 0.506, 21.857], [0.435, 4.236, 18.252], [5.593, 9.597, 22.341], [5.585, 2.916, 23.869], [2.291, 4.562, 19.983], [3.844, 8.482, 22.052], [5.986, 0.358, 16.501], [3.838, 1.766, 23.438], [1.951, 10.41, 17.118], [3.84, 3.23, 22.044], [5.527, 4.68, 20.144], [7.342, 7.015, 23.446], [0.346, 8.486, 22.05], [0.347, 5.763, 21.857], [7.335, 3.236, 22.05], [0.337, 0.415, 19.798], [0.346, 7.019, 23.44], [2.094, 9.604, 22.343], [3.847, 5.759, 21.861], [5.842, 9.463, 17.952], [7.308, 4.898, 18.312], [10.472, 6.928, 17.859], [7.338, 1.769, 23.44], [9.098, 8.165, 23.872], [6.788, 1.478, 14.572], [7.815, 10.366, 18.267], [1.098, 2.435, 14.204], [2.338, 8.555, 16.45], [7.315, 2.278, 13.596], [6.122, 1.476, 15.778], [3.423, 7.501, 16.664], [8.074, 1.123, 18.619], [9.337, 4.356, 15.518], [4.132, 4.435, 17.511], [3.775, 10.234, 17.944], [9.36, 9.683, 20.238], [2.33, 3.553, 15.985], [10.283, 7.391, 16.545], [1.205, 3.465, 15.197], [0.983, 1.034, 14.869], [5.92, 5.386, 15.015], [4.832, 8.035, 16.723], [5.539, 2.695, 16.252], [0.105, 0.076, 14.026], [2.367, 0.418, 15.108], [9.386, 8.369, 16.433], [9.359, 1.626, 18.927], [0.496, 6.848, 15.507]]}, "structure_after_r2SCAN": {"cell_angstrom": [10.5, 10.5, 29.0], "elements": "Si Si O O O Si O Si Si O O Si O O Si O O O O O O Si O O Si Si Si Si O O O Si O O O O Si O Si O O O O O Si O O O Si O O Si O Si O O Si O O O Si O Si O O O O O Si O Si O O O O Hf O Hf O Hf O O Hf O Hf Hf O O Hf O O O Hf O Hf O Hf O O O Hf O Hf O Hf Hf O Hf O O O O O O O O O O O O Hf O O O O Hf Hf O O Hf O O O Hf Hf Hf O Hf O O Hf O O O O O B B P B B O O O O B B P O O O O O O O O", "tags": "0110110001000111101101101011110110011101111111001001001110100000110001002121111122221222211212122111112211122121112121212212121212222122211122111111111111111111111111", "positions_angstrom": [[5.265, 9.789, 6.184], [7.567, 5.752, 9.234], [1.788, 5.948, 13.496], [4.364, 3.748, 6.588], [8.603, 5.194, 10.348], [1.954, 5.692, 11.89], [2.082, 4.79, 7.239], [4.171, 7.804, 8.197], [0.012, 1.104, 6.911], [3.76, 9.6, 11.814], [4.382, 6.175, 7.916], [0.307, 8.926, 5.919], [2.952, 1.602, 7.394], [8.931, 0.339, 10.693], [8.88, 9.256, 11.024], [4.382, 3.615, 13.549], [7.346, 3.854, 13.512], [5.263, 8.869, 7.561], [9.807, 2.909, 10.9], [1.609, 8.624, 13.673], [6.665, 4.502, 8.709], [3.845, 8.073, 11.284], [1.796, 2.928, 9.141], [0.81, 10.486, 6.022], [1.73, 7.228, 14.494], [8.231, 9.89, 6.156], [0.67, 9.715, 12.932], [6.655, 7.329, 11.621], [2.948, 4.468, 11.595], [1.454, 0.147, 11.884], [0.596, 0.721, 8.409], [7.271, 5.402, 13.999], [0.562, 5.286, 11.189], [3.448, 6.298, 5.548], [4.139, 8.991, 5.258], [7.429, 8.757, 11.553], [2.956, 0.423, 11.372], [7.408, 2.345, 10.07], [2.056, 1.378, 8.727], [3.217, 7.048, 15.296], [9.305, 8.353, 9.739], [0.172, 4.56, 15.142], [6.64, 6.756, 10.099], [7.326, 6.358, 12.701], [10.011, 4.42, 10.311], [3.553, 1.816, 11.892], [1.498, 8.148, 5.128], [10.365, 4.466, 8.715], [8.556, 1.867, 11.089], [6.758, 9.815, 5.497], [2.825, 8.132, 7.339], [6.153, 3.226, 9.603], [8.307, 6.558, 8.008], [2.994, 7.885, 5.731], [4.124, 8.169, 9.719], [2.884, 0.497, 9.763], [4.059, 3.358, 11.989], [8.932, 0.849, 6.548], [9.942, 8.977, 12.229], [9.318, 9.075, 5.23], [3.603, 5.219, 6.809], [0.397, 2.699, 6.8], [4.455, 2.186, 7.195], [5.073, 0.924, 6.358], [5.285, 3.59, 10.936], [2.534, 7.123, 11.382], [5.297, 2.321, 8.594], [10.45, 8.149, 7.337], [1.056, 3.74, 7.909], [5.101, 7.45, 12.065], [9.045, 8.014, 8.167], [8.076, 9.159, 7.589], [2.173, 6.356, 23.789], [1.94, 7.725, 20.096], [9.169, 6.356, 23.785], [9.216, 9.109, 18.435], [5.533, 10.638, 19.934], [2.418, 4.033, 18.198], [7.333, 8.388, 18.203], [5.743, 4.092, 18.445], [9.162, 3.546, 23.845], [2.168, 1.105, 23.795], [0.42, 2.397, 23.423], [0.424, 1.144, 21.839], [9.038, 4.13, 18.412], [9.175, 10.235, 22.325], [9.174, 1.107, 23.797], [0.419, 3.87, 22.037], [3.921, 7.646, 23.421], [8.839, 3.952, 16.454], [5.36, 7.933, 19.622], [5.67, 8.796, 23.848], [7.146, 6.899, 19.682], [5.666, 1.105, 23.781], [3.666, 6.905, 19.842], [7.428, 1.138, 21.839], [2.172, 4.983, 22.318], [9.304, 5.063, 20.194], [2.195, 10.649, 20.278], [0.525, 10.247, 18.203], [4.481, 4.413, 15.335], [4.192, 3.05, 19.198], [9.166, 4.981, 22.319], [7.407, 6.392, 21.839], [0.399, 6.491, 19.664], [3.852, 1.162, 19.746], [1.902, 2.091, 18.508], [5.664, 4.986, 22.322], [2.173, 3.548, 23.846], [9.11, 7.604, 19.868], [2.171, 8.798, 23.847], [8.024, 1.803, 12.612], [8.639, 5.667, 14.815], [3.155, 7.003, 17.816], [7.425, 9.116, 22.036], [7.233, 2.712, 18.641], [5.666, 6.354, 23.8], [0.45, 1.547, 16.178], [3.909, 1.136, 21.834], [0.499, 4.749, 18.236], [5.672, 10.227, 22.318], [5.663, 3.546, 23.846], [2.359, 5.137, 19.95], [3.922, 9.112, 22.028], [6.014, 0.704, 16.556], [3.916, 2.396, 23.415], [2.048, 10.849, 17.098], [3.918, 3.86, 22.02], [5.563, 5.318, 20.082], [7.42, 7.645, 23.423], [0.424, 9.116, 22.026], [0.425, 6.393, 21.834], [7.413, 3.866, 22.026], [0.41, 0.985, 19.77], [0.424, 7.65, 23.417], [2.172, 10.234, 22.32], [3.925, 6.389, 21.837], [5.88, 9.847, 18.039], [7.38, 5.416, 18.294], [10.583, 7.436, 17.868], [7.416, 2.399, 23.417], [9.176, 8.796, 23.849], [6.887, 1.758, 14.633], [7.856, 10.872, 18.301], [1.188, 2.738, 14.108], [2.364, 8.957, 16.51], [7.4, 2.5, 13.613], [6.193, 1.799, 15.818], [3.464, 7.903, 16.635], [8.104, 1.637, 18.635], [9.359, 4.712, 15.475], [4.21, 4.831, 17.381], [3.832, 10.678, 17.989], [9.454, 10.252, 20.207], [2.346, 3.928, 15.911], [10.414, 7.835, 16.537], [1.236, 3.78, 15.105], [1.039, 1.352, 14.796], [5.926, 5.636, 14.873], [4.857, 8.468, 16.706], [5.623, 3.033, 16.251], [0.14, 0.395, 13.974], [2.418, 0.732, 15.046], [9.598, 8.876, 16.379], [9.4, 2.149, 18.908], [0.557, 7.119, 15.553]]}, "run_times": ["melt and quench of 2 cells with the learned potential PET-MAD, 64 runs (166 atoms): 1,981 to 5,864 s each on 4 vCPUs (AMD EPYC, Intel Xeon).", "r²SCAN relaxation, 127 runs (166 atoms): 99 to 917 s each on 16 vCPUs (AMD EPYC, Intel Xeon).", "HSE06 single point, 4 runs (166 atoms): 399 to 1,049 s each on 16 vCPUs (AMD EPYC, Intel Xeon)."]}